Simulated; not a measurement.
{"formula": "CaMoO4", "space_group": "I4_1/a", "property": "the elastic constants, and the bulk, shear and Young's moduli", "method": {"name": "small strains, starting from the crystal as relaxed in SCAN", "program": "VASP 6.6.1", "run_in": "SCAN", "as_run": ["VASP strained the relaxed crystal, in SCAN."], "in_general": "The cell is strained slightly along each independent direction, its atoms are relaxed, and the elastic constants are read from the stresses, in the ground state's own method and magnetic order. The moduli are Hill's means for a dense polycrystal at 0 K. They say how a perfect crystal gives at first, and nothing of when it yields or breaks. Our DFT code, VASP or ABINIT gives the forces and stresses, and our own scripts fit the constants to them. Outside our DFT code they also relax the atoms, and they correct VASP's stress for its cutoff."}, "notes": ["VASP strained the relaxed crystal, in SCAN."], "structure": {"origin_choice": 2, "cell": {"a": 5.211, "c": 11.336}, "sites": [["Ca", "4a", 0, 0.25, 0.125], ["Mo", "4b", 0, 0.25, 0.625], ["O", "16f", 0.1513, 0.0074, 0.7101]], "relaxed_in": "SCAN", "starting_structure": "a measured one from the Crystallography Open Database"}, "values": {"bulk_modulus_in_GPa": 85, "shear_modulus_in_GPa": 38, "Young's_modulus_in_GPa": 99}, "notes_on_the_results": {"notes": ["Elastic constants in GPa (atoms relaxed under strains of about 1%, x along a and y in the plane of a and b): C₁₁ = 144, C₁₂ = 66.3, C₁₃ = 54.1, C₃₃ = 129, C₄₄ = 36.9, C₆₆ = 43.5, C₁₆ = −18.1.", "A polycrystal, by Hill's mean: bulk modulus 84.7 GPa, shear modulus 37.8 GPa, Young's modulus 98.7 GPa, Poisson's ratio 0.31."]}, "run_times": {"this_calculation": ["The learned potential PET-OMat, finite-difference Hessian to precondition DFT's relaxation, 5 runs (12 atoms): 11 to 14 s each on 4 vCPUs (AMD EPYC), summing to 65 s.", "VASP, SCAN relaxation in a fixed cell for the elastic constants, 5 runs (12 atoms, 128 k-points): from 1.9 min (3 steps) to 22 min (13 steps) on 16 vCPUs, summing to 53 min.", "Together these used 14 vCPU-hours."]}}